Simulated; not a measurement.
{"formula": "Rh2FeSn", "space_group": "I4/mmm", "property": "relaxed structure and ground state", "method": {"name": "PBE0", "program": "dft", "in_general": "The crystal is relaxed with density functional theory in a plane-wave PAW code, using PBE0, a hybrid functional with a quarter of exact exchange, with spin. DFT starts from a learned potential's guess (PET-MAD or PET-OMat) where that lies near the starting structure, and from the starting structure too where the guess goes far. A few collinear magnetic orders are tried wherever a moment survives, and the relaxation keeps the starting symmetry unless such an order lowers it. All this is at 0 K, for perfectly ordered crystals, without zero-point energy, spin–orbit coupling, a Hubbard U or long-range dispersion forces. Here r²SCAN relaxes each crystal first and searches its magnetic orders. PBE0 then relaxes it again on a coarser k-mesh, and its energy is corrected to the usual mesh by the change that r²SCAN shows between the two. In HSE06, where we tested it, that leaves an error of about 2 meV per atom in an insulator, and up to 20 in a metal. Where both functionals give a crystal no moments and a gap of over 0.15 eV, and r²SCAN shows that the coarser mesh displaces its structure, that is corrected in the same way.", "caveats": ["In a magnetic alloy or element, PBE0 has several states of the d orbitals, and one of lower symmetry may lie below this one. In our tests in HSE06 one did in four of eight such metals, by 0.04 to 0.21 eV per atom. Opposed spins can themselves lower the symmetry and reach such a state, so the difference between the two orders may be off by as much."]}, "notes": ["In a magnetic alloy or element, PBE0 has several states of the d orbitals, and one of lower symmetry may lie below this one. In our tests in HSE06 one did in four of eight such metals, by 0.04 to 0.21 eV per atom. Opposed spins can themselves lower the symmetry and reach such a state, so the difference between the two orders may be off by as much.", "PBE0 began from r²SCAN's result, and ran on a coarser k-mesh. Its energy is corrected to the usual mesh by the change that r²SCAN shows between the two, which in a metal leaves it uncertain by 5 to 20 meV per atom."], "values": {"volume_Å3_per_atom": 14.9, "density_g_per_cm3": 10.6, "formation_energy_eV_per_atom": -0.681, "band_gap_eV": 0.0, "magnetic_order": "ferromagnetic", "net_spin_moment_μB_per_formula_unit": 4.24, "largest_atomic_spin_moment_μB": 3.62}, "structure": {"cell": {"a": 4.155, "c": 6.904}, "sites": [["Rh", "4d", 0, 0.5, 0.25], ["Fe", "2a", 0, 0, 0], ["Sn", "2b", 0, 0, 0.5]], "relaxed_in": "PBE0", "starting_structure": "a calculated one from the Materials Project", "before_relaxation": {"space_group": "I4/mmm", "cell": {"a": 4.131, "c": 7.022}, "sites": [["Rh", "4d", 0, 0.5, 0.25], ["Fe", "2a", 0, 0, 0], ["Sn", "2b", 0, 0, 0.5]]}}, "notes_on_the_results": {"notes": ["Relaxed Rh₂FeSn: space group I4/mmm, 4 atoms in the primitive cell, 14.90 Å³ per atom, 10.60 g/cm³", "Neighbours: Rh has 4 Fe at 2.70 Å, 4 Sn at 2.70 Å and 4 Rh at 2.94 Å [cuboctahedron]. Fe has 8 Rh at 2.70 Å and 4 Sn at 2.94 Å [cuboctahedron]. Sn has 8 Rh at 2.70 Å and 4 Fe at 2.94 Å [cuboctahedron].", "Formation energy: −0.681 eV per atom, from fcc Rh (space group Fm-3m), ferromagnetic bcc Fe (space group Im-3m) and grey Sn (space group Fd-3m).", "Magnetism: ferromagnetic, with a net moment of 4.24 μB per formula unit (μ₀M = 0.830 T). The moments within atomic spheres, whose radii are about 0.4 of each atom's shortest bond and so grow with it, are Rh 0.42, Fe 3.62, Sn −0.04 μB. r²SCAN searched the magnetic orders from ten collinear starts, and its best with opposed spins was then relaxed in PBE0 too. In PBE0 that lies 186 meV per Fe above parallel spins, give or take 80 on these k-meshes. In r²SCAN itself, the best order with opposed spins lies 127 meV per Fe above parallel spins.", "r²SCAN had relaxed the crystal to 14.93 Å³ per atom.", "Band gap (PBE0): none, so it is a metal."]}, "run_times": {"this_calculation": ["r²SCAN single point, 13 runs: from 4 s (4 atoms, 144 k-points, spin-polarised) to 25 s (8 atoms, 300 k-points, spin-polarised, light settings) on 4 vCPUs, summing to 3.3 min.", "r²SCAN single point, 6 runs (spin-polarised): from 6 s (16 atoms, 144 k-points, light settings) to 17 s (16 atoms, 392 k-points) on 16 vCPUs, summing to 66 s.", "r²SCAN relaxation, 2 runs (4 atoms, spin-polarised): 17 s (600 k-points, 5 steps) and 52 s (3,456 k-points, 4 steps) on 4 vCPUs (Intel Xeon Platinum 8488C).", "r²SCAN relaxation, 4 runs (spin-polarised): from 8 s (8 atoms, 320 k-points, 5 steps) to 20 s (16 atoms, 243 k-points, 4 steps) on 16 vCPUs, summing to 62 s.", "r²SCAN single point (4 atoms, 600 k-points, spin-polarised, light settings): 20 s on 4 vCPUs (Intel Xeon).", "PBE0 single point, 4 runs (spin-polarised): from 4.8 min (4 atoms, 432 k-points) to 23 min (8 atoms, 216 k-points) on 16 vCPUs, summing to 49 min.", "PBE0 relaxation, 2 runs (spin-polarised): 5.8 min (4 atoms, 432 k-points, 4 steps) and 32 min (8 atoms, 216 k-points, 5 steps) on 16 vCPUs (Intel Xeon).", "Together these used 24 vCPU-hours."]}}